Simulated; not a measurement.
{"formula": "La2SeS2", "space_group": "Cmc2_1", "property": "band gap under pressure", "method": {"name": "r²SCAN+rVV10, from cells of slightly less and more volume with the shape and atoms relaxed, at 0 K", "program": "dft", "known_error": "In our tests of r²SCAN on nine mostly stiff crystals without moments, the gap's dE/d ln V was on average 1.0 eV from the measured one and its dE/dP 7 meV per GPa, though a soft crystal's error per GPa can be many times that."}, "caution": "The crystal's structure or ground state is in some doubt; see the notes after the results.", "structure": {"cell": {"a": 4.078, "b": 16.61, "c": 7.632}, "sites": [["La", "4a", 0, 0.0428, 0], ["La", "4a", 0, 0.2925, 0.1053], ["Se", "4a", 0, 0.1339, 0.3633], ["S", "4a", 0, 0.3231, 0.4889], ["S", "4a", 0, 0.4637, 0.2082]], "relaxed_in": "r²SCAN+rVV10", "starting_structure": "a calculated one from the Alexandria database"}, "values": {"gap_slope_with_pressure_meV_per_GPa": -31.6, "gap_slope_with_log_volume_eV": 2.29, "least_direct_gap_slope_with_log_volume_eV": 2.42, "hydrostatic_bulk_modulus_GPa": 72.4}, "ground_state": {"method": "r²SCAN+rVV10", "program": "dft", "energy_above_hull_meV_per_atom": 84, "band_gap_eV": 0.91, "magnetic_order": "none"}, "notes_on_the_results": {"notes": ["With 2% less and more volume (steps of 0.02 in ln V), and the shape and atoms relaxed, the pressure changes by +1.51 and −1.38 GPa, which is a bulk modulus of 72.4 GPa. Each 1% of volume changes a by 0.33%, b by 0.34% and c by 0.33%.", "The r²SCAN+rVV10 gap changes by −47 meV when squeezed and by +45 meV when stretched, so dE/d ln V is 2.29 eV and dE/dP is −31.6 meV per GPa.", "The least direct gap changes by −49 meV when squeezed and by +48 meV when stretched, so its dE/d ln V is 2.42 eV and its dE/dP is −33.5 meV per GPa.", "The remaining notes are on the crystal's structure and ground state.", "The crystal lies 84 meV per atom above another structure of this formula, one from our own calculations in space group Pnma.", "At its size, the gap in r²SCAN+rVV10 is typically 20 to 40% too narrow, by our tests, and can be under half the real one."]}, "run_times": {"this_property": ["r²SCAN+rVV10 relaxation in a fixed cell, 6 runs (10 atoms, 160 k-points): from 12 s (1 step) to 37 s (4 steps) on 16 vCPUs (Intel Xeon), summing to 2.4 min.", "r²SCAN+rVV10 single point with band energies, 3 runs (10 atoms, 80 k-points, bands at 26 k-points): 35 to 36 s each on 4 vCPUs (Intel Xeon), summing to 1.8 min.", "Together these used 46 vCPU-minutes."]}}